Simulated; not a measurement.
{"formula": "Zn5TeSe4", "space_group": "R3m", "property": "band gap under pressure", "method": {"name": "r²SCAN, from cells of slightly less and more volume with the shape and atoms relaxed, at 0 K", "program": "dft", "known_error": "In our tests of r²SCAN on nine mostly stiff crystals without moments, the gap's dE/d ln V was on average 1.0 eV from the measured one and its dE/dP 7 meV per GPa, though a soft crystal's error per GPa can be many times that."}, "notes": ["The slopes leave out spin–orbit coupling, which can change them.", "The remaining notes are on the crystal's structure and ground state.", "With spin–orbit coupling a gap in r²SCAN is usually too narrow, so it needn't be nearer the real one than the gap without."], "caution": "The crystal's structure or ground state is in some doubt; see the notes after the results.", "values": {"gap_slope_with_pressure_meV_per_GPa": 46.4, "gap_slope_with_log_volume_eV": -2.84, "least_direct_gap_slope_with_log_volume_eV": -2.84, "hydrostatic_bulk_modulus_GPa": 61.2}, "structure": {"cell": {"a": 4.072, "c": 49.845}, "sites": [["Zn", "3a", 0, 0, 0], ["Zn", "3a", 0, 0, 0.1946], ["Zn", "3a", 0, 0, 0.398], ["Zn", "3a", 0, 0, 0.593], ["Zn", "3a", 0, 0, 0.7963], ["Te", "3a", 0, 0, 0.6459], ["Se", "3a", 0, 0, 0.049], ["Se", "3a", 0, 0, 0.2439], ["Se", "3a", 0, 0, 0.4473], ["Se", "3a", 0, 0, 0.8456]], "relaxed_in": "r²SCAN", "starting_structure": "a calculated one from the Alexandria database"}, "ground_state": {"method": "r²SCAN", "program": "dft", "energy_above_hull_meV_per_atom": 20, "band_gap_eV": 0.98, "band_gap_with_spin_orbit_eV": 0.72, "magnetic_order": "none"}, "notes_on_the_results": {"notes": ["With 2% less and more volume (steps of 0.02 in ln V), and the shape and atoms relaxed, the pressure changes by +1.28 and −1.17 GPa, which is a bulk modulus of 61.2 GPa. Each 1% of volume changes a by 0.34% and c by 0.32%.", "The r²SCAN gap changes by +56 meV when squeezed and by −57 meV when stretched, so dE/d ln V is −2.84 eV and dE/dP is 46.4 meV per GPa.", "The gap stays direct, so the least direct gap has nearly the same slope.", "The remaining notes are on the crystal's structure and ground state.", "Without spin–orbit coupling, a narrow gap in r²SCAN of a compound of Sb, Te, Hg or Tl can be too wide as well as too narrow."]}, "run_times": {"this_property": ["r²SCAN relaxation in a fixed cell, 5 runs (10 atoms, 196 k-points): from 8 s (1 step) to 22 s (4 steps) on 16 vCPUs (AMD EPYC), summing to 75 s.", "r²SCAN single point with band energies, 3 runs (10 atoms, bands at 25 k-points): from 17 s (49 k-points) to 22 s (121 k-points) on 4 vCPUs (AMD EPYC), summing to 60 s.", "Together these used 24 vCPU-minutes."]}}